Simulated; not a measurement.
{"formula": "ScRuGa3", "space_group": "Pm-3m", "property": "plasma frequency and Fermi velocity", "method": {"name": "r²SCAN", "program": "The DFT code and BoltzTraP2 26.3.1", "known_error": "In our tests on 28 metals, its plasma frequencies missed the measured ones by 13% in the median and were mostly too high, most of all in the magnets Fe and FeSn, at 1.7 and 2.6 times the measured."}, "notes": ["BoltzTraP2 interpolated the bands from 110 irreducible k-points. The sums over the Fermi surface are at 300 K, without spin–orbit coupling. The plasma frequency is Drude's, unscreened. All electrons are taken to have one mean free path λ, which isn't calculated. Correlations that make electrons heavier are left out."], "values": {"plasma_frequency_eV": 3.65, "rms_fermi_velocity_1e5_m_per_s": 5.65, "resistivity_times_mean_free_path_1e-16_ohm_m2": 21.8}, "structure": {"cell": {"a": 6.216}, "sites": [["Sc", "3c", 0, 0.5, 0.5], ["Ru", "3d", 0.5, 0, 0], ["Ga", "1b", 0.5, 0.5, 0.5], ["Ga", "8g", 0.2186, 0.2186, 0.2186]], "relaxed_in": "r²SCAN", "starting_structure": "a calculated one, made by putting other elements into a structure from the Materials Project or the Crystallography Open Database and relaxing it with the learned potential PET-OMat"}, "ground_state": {"method": "r²SCAN", "program": "dft", "energy_above_hull_meV_per_atom": 0, "magnetic_order": "none"}, "notes_on_the_results": {"notes": ["On their own k-mesh, these sums have 0.26 states per eV and atom at the Fermi level."]}, "run_times": {"this_property": ["r²SCAN single point with band energies, 2 runs (15 atoms, 256 k-points): 18 s (bands at 28 k-points) and 21 s (bands at 44 k-points) on 4 vCPUs (AMD EPYC).", "r²SCAN single point with band energies, 3 runs (15 atoms, 256 k-points): from 13 s (bands at 110 k-points) to 33 s (bands at 320 k-points) on 16 vCPUs (AMD EPYC), summing to 79 s.", "BoltzTraP2, band interpolation and Boltzmann transport, 3 runs (15 atoms, 5 bands): from 3 s (28 irreducible k-points) to 4 s (110 irreducible k-points) on 4 vCPUs (AMD EPYC), summing to 10 s.", "Together these used 24 vCPU-minutes."]}}